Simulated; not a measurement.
{"formula": "In2Sn2O7", "space_group": "Fd-3m", "property": "electric field gradients and quadrupole couplings", "method": {"name": "r²SCAN", "program": "dft", "known_error": "In our tests on 74 crystals, 83 quadrupole couplings of various elements lay typically 10% from the measured ones, and within 25% four times in five, though small ones can be far off."}, "notes": ["The gradients are for atoms at rest. Vzz is the tensor's principal value of largest size. A coupling is the size of eQVzz/h, for the isotope's tabulated quadrupole moment Q (Stone, IAEA, INDC(NDS)-0833, 2021). A site's number counts its element's sites in the structure's order.", "Spin–orbit coupling is left out, which can move the gradients at and beside In and Sn. In our tests it moved some heavy elements' by next to nothing, and Bi's in Bi₂Se₃ by over half.", "The remaining notes are on the crystal's structure and ground state.", "The gap of an oxide of Zn, Cd, In or tetravalent Sn in r²SCAN is often half the real one."], "structure": {"origin_choice": 2, "cell": {"a": 10.235}, "sites": [["In", "16c", 0, 0, 0], ["Sn", "16d", 0.5, 0.5, 0.5], ["O", "8a", 0.125, 0.125, 0.125], ["O", "48f", 0.4087, 0.125, 0.125]], "relaxed_in": "r²SCAN", "starting_structure": "a calculated one from the Alexandria database"}, "values": {"sites": {"In": {"Vzz_1e21_V_per_m2": -8.44, "asymmetry": 0.0, "Vzz_axis": "along ⟨111⟩ (towards a neighbouring O)", "isotope": "115In", "quadrupole_coupling_size_MHz": 157, "highest_NQR_line_MHz": 26.2}, "Sn": {"Vzz_1e21_V_per_m2": 11.1, "asymmetry": 0.0}, "O1": {"Vzz_1e21_V_per_m2": 0.0}, "O2": {"Vzz_1e21_V_per_m2": -4.31, "asymmetry": 0.36, "isotope": "17O", "quadrupole_coupling_size_MHz": 2.67, "highest_NQR_line_MHz": 0.782}}}, "ground_state": {"method": "r²SCAN", "program": "dft", "energy_above_hull_meV_per_atom": 100, "magnetic_order": "none"}, "notes_on_the_results": {"notes": ["Among the atoms of In, Vzz lies along 4 different directions.", "By Löwdin's projections, In's p orbital along the axis of Vzz holds 0.38 electrons, and the two across it 0.37 each on average. These counts move charge from anions to cations, so they compare only between sites with like neighbours, and to about 0.03 electron. In our tests an imbalance of under 0.2 electron followed the gradient poorly."]}, "run_times": {"this_property": ["r²SCAN single point with electric field gradients (22 atoms, 5×5×5 k-mesh): 7 s on 4 vCPUs (AMD EPYC).", "r²SCAN single point (22 atoms, 5×5×5 k-mesh): 10 s on 4 vCPUs (AMD EPYC).", "Together these used 68 vCPU-seconds."]}}